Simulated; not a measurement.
{"material": "Hf0.5Zr0.5O2 with Y on 6.25% of the cation sites and F on 3.12% of the anion sites, stress-free", "wanted": "its permittivity, stiffness and piezoelectric constants", "series": ["Hf0.5Zr0.5O2 with 2 X on cation sites and 2 F on anion sites, in a cell of 32 formula units, stress-free: the element X changes", "Hf0.5Zr0.5O2 with n Y on cation sites and n F on anion sites, in a cell of 32 formula units, stress-free: the number n changes", "Fluorite oxides with 2 Y on cation sites and 2 F on anion sites, in a cell of 32 formula units, stress-free: the host changes", "Hf0.5Zr0.5O2 with 2 Y on cation sites and 2 X on anion sites, in a cell of 32 formula units, stress-free: the element X changes"], "method": "Plane-wave PAW DFT in our DFT code, at 0 K, in a neutral periodic cell of 32 formula units, Hf15Zr15Y2O62F2, with a smooth cutoff centred at 570 eV (510 in HSE06). Structures were searched with the learned potential PET-MAD, and relaxed on the forces of r²SCAN+rVV10. The cations are in one fixed quasi-random arrangement. Vacancies and guest anions are on the lowest sites that a search of each stress-free phase found. The search for the tetragonal phase leans against forms in which Hf and Zr lose their eighth bond, so such a form can lie lower. The cell's edges are relaxed and its angles held, but for the monoclinic one. Values in r²SCAN, PBEsol, LDA and HSE06 are each relaxed again in that functional, on its own lattice. Gaps are between the last filled and the first empty level on four k-points that include Γ, after a search for lower electronic states. Optical permittivities and Born charges are by perturbation theory, on k-points that our DFT code refines. The ions' harmonic response, the stiffness and the Berry phases are by finite differences on the k-point (¼, ¼, ¼), and in HSE06 on those four points.", "definitions": "Permittivities are relative and at fixed strain, stiffnesses are at fixed field, and piezoelectric constants are the proper ones. All are those of one domain, with no part from moving walls, hopping defects or a change of phase. Axes 1, 2 and 3 are x, y and z, which lie along or near each cell's a, b and c. In the polar phase a is the long axis, and c points along the polarisation as counted from the fluorite structure. The tetragonal phase has a cell like the fluorite's, and its fourfold axis is that of its largest shift, which is usually a. d33f is along c, with the plane across it clamped. A mean is a third of the trace. The effective polar frequency is that at which one vibration with all the Born charges' strength would give the ions' part of the permittivity. The shifts are means along axis 3, for a field or a strain along it, and linearity is tested only there. Coordinations are Hoppe's effective ones.", "known_errors": ["Mean errors of r²SCAN+rVV10 against measurements at room temperature, with marks that were set beforehand: monoclinic and polar fluorites' static permittivity, 17% on 4 values (mark 25%); bulk yttria-stabilised zirconia's static permittivity, 21% on 4 values (mark 20%) and 44% on 1 change with doping, which misses; doped tetragonal and cubic films' static permittivity, 41% on 6 values (mark 25%), which misses; yttria-stabilised zirconia's optical permittivity, 9% on 1 value (mark 10%).", "For HfO2 and its alloys alone, the sizes were off by these amounts: static permittivity −31 to +145% (8 values).", "For ZrO2 and its alloys alone, the sizes were off by these amounts: static permittivity −11 to +27% (6 values); optical permittivity +9% (1 value).", "Laboratories differ by up to about half on these permittivities. Stiffnesses, piezoelectric constants, strained films and uncompensated vacancies weren't checked against measurements.", "Against denser k-meshes, in one or two doped cells, the semilocal permittivities, stiffnesses and e33 moved by 0.2% at most, and the shears' e by under 2%, but the one k-point splits tetragonal HfO2's two equal principal values by up to 6%.", "In 16 polar cells VASP, along our DFT code's patterns of shifts, differed on average by 2.9% in the ions' part of ε33, 3.7% in e33 and 0.6% in C33.", "In 3 doped hafnias, the standard deviation between two or three quasi-random arrangements was 0 to 2% in the monoclinic phase's mean static permittivity, 1 to 5% in the polar one's, 18 to 39% in the tetragonal one's and 7 to 43% in e33.", "In 5 doped zirconias, the standard deviation between two or three quasi-random arrangements was 0 to 1% in the monoclinic phase's mean static permittivity, 1 to 10% in the polar one's, 2 to 7% in the tetragonal one's and 3 to 32% in e33."], "doubts": ["Some of these results are doubtful; see the notes after them."], "phases": {"polar orthorhombic (Pca2₁)": {"mean_static_permittivity": {"r²SCAN+rVV10": 22.4, "r²SCAN": 23.1, "PBEsol": 23.7, "LDA": 22.2, "HSE06": 22.3}, "static_permittivity_11_22_33": {"r²SCAN+rVV10": [19.6, 23.8, 23.7], "r²SCAN": [20.1, 24.8, 24.5], "PBEsol": [20.8, 25.7, 24.6], "LDA": [19.6, 24.1, 23.0], "HSE06": [19.3, 23.7, 23.7]}, "mean_optical_permittivity": {"r²SCAN+rVV10": 4.78, "r²SCAN": 4.76, "PBEsol": 5.19, "LDA": 5.2, "HSE06": 4.45}, "e33_C_per_m2": {"r²SCAN+rVV10": -1.45, "r²SCAN": -1.3, "PBEsol": -1.36, "LDA": -1.53, "HSE06": -1.27}, "e31_C_per_m2": {"r²SCAN+rVV10": -1.5, "r²SCAN": -1.76, "PBEsol": -1.46, "LDA": -1.14, "HSE06": -1.83}, "e32_C_per_m2": {"r²SCAN+rVV10": -1.59, "r²SCAN": -1.59, "PBEsol": -1.52, "LDA": -1.46, "HSE06": -1.52}, "e15_C_per_m2": {"r²SCAN+rVV10": -0.23, "r²SCAN": -0.29, "PBEsol": -0.24, "LDA": -0.16, "HSE06": -0.31}, "e24_C_per_m2": {"r²SCAN+rVV10": 0.66, "r²SCAN": 0.66, "PBEsol": 0.7, "LDA": 0.72, "HSE06": 0.56}, "d33_pm_per_V": {"r²SCAN+rVV10": -2.4, "r²SCAN": -1.7, "PBEsol": -2.2, "LDA": -2.9, "HSE06": -1.6}, "d31_pm_per_V": {"r²SCAN+rVV10": -2.3, "r²SCAN": -3.5, "PBEsol": -2.3, "LDA": -0.9, "HSE06": -4.0}, "d32_pm_per_V": {"r²SCAN+rVV10": -2.4, "r²SCAN": -2.3, "PBEsol": -2.4, "LDA": -2.3, "HSE06": -2.0}, "d15_pm_per_V": {"r²SCAN+rVV10": -2.6, "r²SCAN": -3.5, "PBEsol": -2.8, "LDA": -1.7, "HSE06": -3.8}, "d24_pm_per_V": {"r²SCAN+rVV10": 7.4, "r²SCAN": 7.4, "PBEsol": 8.4, "LDA": 8.1, "HSE06": 6.2}, "d33f_pm_per_V": {"r²SCAN+rVV10": -3.86, "r²SCAN": -3.42, "PBEsol": -3.72, "LDA": -4.07, "HSE06": -3.23}, "C11_C22_C33_GPa": {"r²SCAN+rVV10": [380, 391, 380], "r²SCAN": [357, 389, 384], "PBEsol": [365, 375, 368], "LDA": [402, 395, 380], "HSE06": [352, 399, 394]}, "C23_C13_C12_GPa": {"r²SCAN+rVV10": [129, 114, 149], "r²SCAN": [128, 105, 138], "PBEsol": [127, 113, 146], "LDA": [136, 130, 166], "HSE06": [130, 101, 136]}, "C44_C55_C66_GPa": {"r²SCAN+rVV10": [90, 90, 126], "r²SCAN": [88, 84, 121], "PBEsol": [84, 84, 119], "LDA": [89, 93, 129], "HSE06": [91, 82, 121]}, "Hill_bulk_and_shear_moduli_GPa": {"r²SCAN+rVV10": [215, 110], "r²SCAN": [208, 107], "PBEsol": [209, 104], "LDA": [226, 110], "HSE06": [208, 109]}, "gap_eV": {"r²SCAN+rVV10": 4.58, "r²SCAN": 4.57, "PBEsol": 4.03, "LDA": 4.05, "HSE06": 5.74}, "lattice_constants_A": {"r²SCAN+rVV10": [5.267, 5.058, 5.088], "r²SCAN": [5.284, 5.069, 5.104], "PBEsol": [5.259, 5.052, 5.082], "LDA": [5.213, 5.014, 5.039], "HSE06": [5.274, 5.063, 5.098]}, "what_explains_them_in_r²SCAN+rVV10": {"volume_per_cation_site_A3": 33.89, "density_g_per_cm3": 8.045, "by_element": {"Y": {"coordination": 6.9, "bond_A": 2.252, "bader_charge_e": 2.26, "mean_born_charge_e": 3.97, "shift_against_O_pm_per_MV_per_cm": 0.91, "shift_against_O_pm_per_percent_of_strain": -1.71}, "Hf": {"coordination": 6.8, "bond_A": 2.134, "bader_charge_e": 2.73, "mean_born_charge_e": 5.22, "shift_against_O_pm_per_MV_per_cm": 0.75, "shift_against_O_pm_per_percent_of_strain": -1.01}, "Zr": {"coordination": 6.7, "bond_A": 2.145, "bader_charge_e": 2.69, "mean_born_charge_e": 5.29, "shift_against_O_pm_per_MV_per_cm": 0.8, "shift_against_O_pm_per_percent_of_strain": -1.04}, "O": {"coordination": 3.4, "bond_A": 2.142, "bader_charge_e": -1.36, "mean_born_charge_e": -2.62}, "F": {"coordination": 3.0, "bond_A": 2.212, "bader_charge_e": -0.82, "mean_born_charge_e": -1.56, "shift_against_O_pm_per_MV_per_cm": -0.54, "shift_against_O_pm_per_percent_of_strain": 1.52}}, "largest_shear_stress_that_the_held_shape_leaves_GPa": 0.8, "anions'_mean_polar_shift_A": 0.285, "vacancies'_and_guest_anions'_sites": [{"what": "F", "bonded_sites": ["Hf", "Y", "Zr"], "nearest_dopant_A": 2.0}, {"what": "F", "bonded_sites": ["Hf", "Y", "Zr"], "nearest_dopant_A": 2.0}], "effective_polar_frequency_per_cm": 306, "ions'_part_of_the_permittivity_33": {"linear": 19.0, "between fields of ±1 MV/cm": 19.0}, "with_the_ions_clamped": {"e33_C_per_m2": 0.6, "C33_GPa": 426}, "ions'_part_of_e33_C_per_m2": {"linear": -2.05, "between strains of ±0.5%": -2.06}}}, "tetragonal (P4₂/nmc)": {"mean_static_permittivity": {"r²SCAN+rVV10": 47.7, "r²SCAN": 40.0, "PBEsol": 50.5, "LDA": 41.7, "HSE06": 37.3}, "static_permittivity's_principal_values": {"r²SCAN+rVV10": [19.2, 61.1, 62.8], "r²SCAN": [19.9, 39.2, 60.8], "PBEsol": [20.6, 64.5, 66.3], "LDA": [20.9, 49.3, 54.8], "HSE06": [20.0, 36.4, 55.6]}, "mean_optical_permittivity": {"r²SCAN+rVV10": 4.81, "r²SCAN": 4.77, "PBEsol": 5.24, "LDA": 5.26, "HSE06": 4.47}, "Hill_bulk_and_shear_moduli_GPa": {"r²SCAN+rVV10": [190, 63]}, "gap_eV": {"r²SCAN+rVV10": 4.77, "r²SCAN": 4.72, "PBEsol": 4.21, "LDA": 4.18, "HSE06": 5.88}, "lattice_constants_A": {"r²SCAN+rVV10": [5.199, 5.085, 5.094], "r²SCAN": [5.225, 5.098, 5.106], "PBEsol": [5.185, 5.078, 5.087], "LDA": [5.118, 5.037, 5.047], "HSE06": [5.211, 5.101, 5.106]}, "share_of_Hf_and_Zr_with_eight_bonds_of_those_that_vacancies_allow": {"r²SCAN+rVV10": 0.87, "r²SCAN": 0.57, "PBEsol": 0.87, "LDA": 0.93, "HSE06": 0.53}, "what_explains_them_in_r²SCAN+rVV10": {"volume_per_cation_site_A3": 33.67, "density_g_per_cm3": 8.096, "by_element": {"Y": {"coordination": 7.6, "bond_A": 2.298, "bader_charge_e": 2.27, "mean_born_charge_e": 3.98, "shift_against_O_pm_per_MV_per_cm": 2.07}, "Hf": {"coordination": 6.4, "bond_A": 2.13, "bader_charge_e": 2.73, "mean_born_charge_e": 5.26, "shift_against_O_pm_per_MV_per_cm": 2.63}, "Zr": {"coordination": 6.8, "bond_A": 2.158, "bader_charge_e": 2.7, "mean_born_charge_e": 5.37, "shift_against_O_pm_per_MV_per_cm": 2.28}, "O": {"coordination": 3.3, "bond_A": 2.151, "bader_charge_e": -1.36, "mean_born_charge_e": -2.65}, "F": {"coordination": 2.6, "bond_A": 2.187, "bader_charge_e": -0.81, "mean_born_charge_e": -1.59, "shift_against_O_pm_per_MV_per_cm": -0.75}}, "largest_shear_stress_that_the_held_shape_leaves_GPa": 0.3, "anions'_mean_tetragonal_shift_along_a_b_c_A": [0.26, 0.0, 0.05], "vacancies'_and_guest_anions'_sites": [{"what": "F", "bonded_sites": ["Hf", "Y", "Zr", "Zr"], "nearest_dopant_A": 2.1}, {"what": "F", "bonded_sites": ["Hf", "Hf", "Zr", "Zr"], "nearest_dopant_A": 4.1}], "effective_polar_frequency_per_cm": 197, "ions'_part_of_the_permittivity_33": {"linear": 57.7, "between fields of ±1 MV/cm": 59.3}}}, "monoclinic (P2₁/c)": {"mean_static_permittivity": {"r²SCAN+rVV10": 18.1, "r²SCAN": 18.5, "PBEsol": 19.0, "LDA": 18.0, "HSE06": 17.8}, "static_permittivity's_principal_values": {"r²SCAN+rVV10": [15.2, 18.8, 20.3], "r²SCAN": [15.6, 19.1, 20.7], "PBEsol": [16.0, 19.6, 21.4], "LDA": [15.1, 18.6, 20.3], "HSE06": [15.3, 18.2, 19.9]}, "mean_optical_permittivity": {"r²SCAN+rVV10": 4.62, "r²SCAN": 4.58, "PBEsol": 4.99, "LDA": 5.01, "HSE06": 4.29}, "Hill_bulk_and_shear_moduli_GPa": {"r²SCAN+rVV10": [178, 94]}, "gap_eV": {"r²SCAN+rVV10": 4.37, "r²SCAN": 4.38, "PBEsol": 3.81, "LDA": 3.8, "HSE06": 5.54}, "lattice_constants_A": {"r²SCAN+rVV10": [5.298, 5.14, 5.218], "r²SCAN": [5.333, 5.164, 5.215], "PBEsol": [5.309, 5.145, 5.201], "LDA": [5.249, 5.097, 5.171], "HSE06": [5.332, 5.168, 5.198]}, "what_explains_them_in_r²SCAN+rVV10": {"angles_deg": [90.0, 90.0, 99.2], "volume_per_cation_site_A3": 35.07, "density_g_per_cm3": 7.773, "by_element": {"Y": {"coordination": 6.8, "bond_A": 2.247, "bader_charge_e": 2.25, "mean_born_charge_e": 3.98, "shift_against_O_pm_per_MV_per_cm": 0.49}, "Hf": {"coordination": 6.7, "bond_A": 2.129, "bader_charge_e": 2.72, "mean_born_charge_e": 5.15, "shift_against_O_pm_per_MV_per_cm": 0.52}, "Zr": {"coordination": 6.7, "bond_A": 2.141, "bader_charge_e": 2.68, "mean_born_charge_e": 5.22, "shift_against_O_pm_per_MV_per_cm": 0.54}, "O": {"coordination": 3.4, "bond_A": 2.139, "bader_charge_e": -1.36, "mean_born_charge_e": -2.59}, "F": {"coordination": 2.9, "bond_A": 2.208, "bader_charge_e": -0.81, "mean_born_charge_e": -1.53, "shift_against_O_pm_per_MV_per_cm": -0.09}}, "largest_shear_stress_that_the_held_shape_leaves_GPa": 0.5, "vacancies'_and_guest_anions'_sites": [{"what": "F", "bonded_sites": ["Y", "Zr", "Zr"], "nearest_dopant_A": 2.1}, {"what": "F", "bonded_sites": ["Hf", "Y", "Zr"], "nearest_dopant_A": 2.0}], "effective_polar_frequency_per_cm": 344, "ions'_part_of_the_permittivity_33": {"linear": 14.1, "between fields of ±1 MV/cm": 14.2}}}}, "changes": {"from": "Hf0.5Zr0.5O2, stress-free", "the polar phase's mean static permittivity": {"r²SCAN+rVV10": -0.5, "r²SCAN": -0.5, "PBEsol": -0.5, "LDA": -0.5, "HSE06": -0.4, "methods_agree_on_the_sign": "yes"}, "the polar phase's e33, in C/m²": {"r²SCAN+rVV10": 0.07, "r²SCAN": 0.07, "PBEsol": 0.08, "LDA": 0.08, "HSE06": 0.08, "methods_agree_on_the_sign": "yes"}, "the polar phase's d33 with its plane clamped, in pm/V": {"r²SCAN+rVV10": 0.02, "r²SCAN": 0.06, "PBEsol": 0.1, "LDA": 0.09, "HSE06": 0.09, "methods_agree_on_the_sign": "too close to tell"}, "the tetragonal phase's mean static permittivity": {"r²SCAN+rVV10": -12.5, "r²SCAN": -37.3, "PBEsol": -12.9, "LDA": -4.5, "HSE06": -25.6, "methods_agree_on_the_sign": "yes"}, "the monoclinic phase's mean static permittivity": {"r²SCAN+rVV10": -0.4, "r²SCAN": -0.3, "PBEsol": -0.4, "LDA": -0.5, "HSE06": -0.3, "methods_agree_on_the_sign": "yes"}}, "r²SCAN+rVV10_structure_of_the_polar_phase": {"cell_A": [[10.534, 0.0, 0.0], [0.0, 10.116, 0.0], [0.0, 0.0, 10.176]], "fractional_positions": {"Y": "0.9835 0.9865 0.9940; 0.7666 0.4835 0.7466", "Hf": "0.9839 0.9895 0.5013; 0.0176 0.7587 0.2505; 0.9830 0.4918 0.5000; 0.0162 0.2579 0.7487; 0.7343 0.7579 0.4981; 0.7324 0.2561 0.4989; 0.5079 0.7632 0.7471; 0.5148 0.7594 0.2497; 0.4866 0.4925 0.0005; 0.4853 0.4895 0.5009; 0.5162 0.2573 0.7495; 0.2654 0.9905 0.2506; 0.2345 0.7576 0.0000; 0.2335 0.7579 0.4988; 0.2424 0.2655 0.9978", "Zr": "0.0159 0.7547 0.7483; 0.9862 0.4907 0.9998; 0.0133 0.2652 0.2601; 0.7645 0.9909 0.7467; 0.7673 0.9926 0.2534; 0.7359 0.7645 0.0106; 0.7658 0.4933 0.2497; 0.7346 0.2580 0.0010; 0.4829 0.9928 0.9997; 0.4838 0.9907 0.4994; 0.5154 0.2588 0.2502; 0.2616 0.9910 0.7512; 0.2666 0.4918 0.7481; 0.2673 0.4935 0.2502; 0.2348 0.2566 0.4997", "O": "0.8592 0.8500 0.8717; 0.8833 0.8523 0.6229; 0.8688 0.8549 0.3766; 0.8779 0.8473 0.1309; 0.9395 0.5897 0.8228; 0.8212 0.5916 0.5573; 0.9375 0.5877 0.3153; 0.8138 0.5871 0.0632; 0.8758 0.3426 0.8791; 0.8861 0.3486 0.6197; 0.8657 0.3556 0.3760; 0.8867 0.3571 0.1280; 0.9312 0.0868 0.8007; 0.8131 0.0842 0.5598; 0.9367 0.0901 0.3190; 0.8129 0.0936 0.0764; 0.6119 0.8891 0.8761; 0.6317 0.8882 0.6258; 0.6154 0.8919 0.3761; 0.6314 0.8975 0.1282; 0.5718 0.6536 0.5769; 0.6846 0.6632 0.3166; 0.5674 0.6604 0.0703; 0.6114 0.3894 0.8777; 0.6273 0.3845 0.6192; 0.6170 0.3952 0.3741; 0.6344 0.3948 0.1251; 0.6811 0.1577 0.8202; 0.5673 0.1536 0.5727; 0.6819 0.1603 0.3214; 0.5627 0.1604 0.0702; 0.3649 0.8547 0.8736; 0.3817 0.8535 0.6237; 0.3655 0.8539 0.3735; 0.3841 0.8565 0.1241; 0.4408 0.5906 0.8204; 0.3202 0.5908 0.5688; 0.4364 0.5908 0.3208; 0.3186 0.5901 0.0693; 0.3674 0.3563 0.8737; 0.3838 0.3535 0.6240; 0.3668 0.3568 0.3740; 0.3861 0.3573 0.1227; 0.4297 0.0908 0.8197; 0.3155 0.0885 0.5701; 0.4323 0.0895 0.3199; 0.3095 0.0918 0.0706; 0.1210 0.8838 0.8695; 0.1335 0.8931 0.6216; 0.1166 0.8946 0.3752; 0.1380 0.8897 0.1282; 0.1879 0.6555 0.8216; 0.0710 0.6564 0.5695; 0.1848 0.6604 0.3211; 0.0685 0.6591 0.0719; 0.1203 0.3916 0.8764; 0.1337 0.3924 0.6259; 0.1167 0.3963 0.3775; 0.1374 0.3894 0.1265; 0.1776 0.1549 0.8302; 0.0681 0.1579 0.5682; 0.1828 0.1604 0.3163", "F": "0.6815 0.6663 0.8230; 0.0660 0.1696 0.0723"}}, "notes_on_the_results": {"doubts": ["In r²SCAN and HSE06 the tetragonal cell has distorted with the cell's own period, and only 53 to 57% of the Hf and Zr that could have eight bonds keep them. That can halve its permittivity. The other methods are in a less distorted form.", "The tetragonal phase's atoms moved further after its cell was relaxed, which leaves a stress of 1.0 GPa in r²SCAN."]}, "run_times": ["one phase's search with PET-MAD, and its r²SCAN+rVV10 relaxations in our DFT code, 6 runs (96 atoms): 438 to 2,209 s each on 8 vCPUs (AMD EPYC).", "r²SCAN+rVV10 relaxations and responses to fields and strains, for 3 phases, in our DFT code (96 atoms): 6,616 s on 16 vCPUs (AMD EPYC 9755).", "the phases relaxed again in r²SCAN, in our DFT code, with steps from PET-MAD (96 atoms): 120 s on 8 vCPUs (AMD EPYC).", "r²SCAN relaxations and responses to fields and strains, for 3 phases, in our DFT code (96 atoms): 1,495 s on 16 vCPUs (AMD EPYC).", "the phases relaxed again in PBEsol, in our DFT code, with steps from PET-MAD (96 atoms): 249 s on 8 vCPUs (Intel Xeon).", "PBEsol relaxations and responses to fields and strains, for 3 phases, in our DFT code (96 atoms): 896 s on 16 vCPUs (AMD EPYC 9R45).", "the phases relaxed again in LDA, in our DFT code, with steps from PET-MAD (96 atoms): 168 s on 8 vCPUs (AMD EPYC).", "LDA relaxations and responses to fields and strains, for 3 phases, in our DFT code (96 atoms): 944 s on 16 vCPUs (AMD EPYC 9R45).", "HSE06 relaxations and responses to fields and strains, for 3 phases, in our DFT code (96 atoms): 510 s on one H100."]}